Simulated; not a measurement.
{"material": "amorphous SiO₂/largely crystalline HfO₂ with an oxide layer of 50% Mg and 50% V, at 3.6×10¹⁴ cations/cm²", "family": "thinner and thicker dipole layers between amorphous silica and largely crystalline hafnia", "design": {"dopant": "V", "codopant": "Mg", "share": 50, "cations": 4}, "added_cations_1e14_per_cm2": {"Mg": 1.81, "V": 1.81}, "method": "Learned potentials made this structure. NEP89 quenched the two films, and PET-MAD relaxed them, and then, with every mass set to 25 u, melted the middle of the stack at 5000 K, held it at 3200 K for 4.5 ps, cooled it to 1400 K in 9 ps and then to 100 K, and relaxed it. r²SCAN at 500 eV (PAW, Γ point, dipole correction) then relaxed it for up to 12 steps, towards 0.12 eV/Å. Atoms tagged 0 stayed where the potentials put them, and those tagged 2 moved as one body. The undoped stacks' and crystalline oxides' values were calculated beforehand in the DFT code, with the same PAW files. A threshold shift is the vacuum step of a blank, which is the same stack with a layer of HfO₂, less this stack's. The blank's layer has as many cations as this one. What HSE06 adds to the blank is taken from a blank with eight. No cell was tested for whether bonds still join the silica to the hafnia.", "check_against_measurements": "At this dose the method failed its check. With La, Al and Y, mean shifts from the blank were 0.165 V off, where predicting no shift gives 0.166, though the three came out in the measured order. From the stack with no layer, which wasn't the check's zero, they were 0.05 V off. The measured values were interpolated or scaled from other doses, and the other elements and quantities are unchecked at this one. Measured with Mg alone, in other stacks: −0.2 V (Ritzenthaler et al., ICICDT 2015) and −0.5 V (Sato et al., VLSI Symposium 2008), both at unknown doses. No measured shift was compared for V.", "limits": "There is no silicon channel, gate metal or fixed charge, and the layer was put at the interface by hand. The potentials have no explicit long-range electrostatics. PET-MAD's energies favour large dipoles more than r²SCAN's do, so it probably exaggerates differences between layers. The slab's free faces can set its gap. The melt's height is fixed by an assumed volume for each oxide, which the added thickness mostly repeats.", "note": "This is one small glass. Its step scatters from glass to glass by 0.6 to 1.2 V, depending on the layer, so only the mean of many is a prediction. A state's shares are as the DFT code divides it among the atoms, and another division would give other shares.", "zero_of_the_shifts": "The blank only adds HfO₂ to HfO₂, which should shift nothing, yet its vacuum step lies 0.21 ± 0.05 V from that of the stack with no layer, for an unknown cause. So the zero of these shifts is unsure by about that much, and those from the blank were mostly more negative than the measured ones. This layer's mean shift is negative from the blank and positive from the stack with no layer, so the calculation doesn't show which way it moves a threshold.", "threshold_shift_of_all_cells_V": {"mean": -0.188, "standard_error": 0.069, "cells": 125, "mean_from_the_stack_with_no_layer": 0.022}, "r2SCAN": {"vacuum_step_hafnia_less_silica_eV": -1.433, "slab_gap_eV": 1.834, "highest_filled_state_shares": {"O": 0.95, "Si": 0.04, "Hf": 0.01, "Mg": 0.01, "V": 0.0}, "lowest_empty_state_shares": {"O": 0.29, "Si": 0.01, "Hf": 0.02, "Mg": 0.0, "V": 0.68}, "threshold_shift_V": 0.244, "largest_force_left_eV_per_angstrom": 0.118, "dopants": {"Mg": {"effective_coordination_number": 3.6, "oxygen_bond_angstrom": 2.017, "share_of_its_oxygens_on_Si": 0.38, "share_of_its_oxygens_on_Hf": 0.5}, "V": {"effective_coordination_number": 3.91, "oxygen_bond_angstrom": 1.706, "share_of_its_oxygens_on_Si": 0.38, "share_of_its_oxygens_on_Hf": 0.5}}, "Si_O_Si_bridges": 44, "oxygens_on_one_Si": 8, "O_O_bonds": 0}, "structure_from_the_learned_potentials": {"cell_angstrom": [10.5, 10.5, 28.0], "elements": "O O Si O O O O O O O Si O O O Si Si O O Si Si O O Si Si O O Si O Si Si O Si Si Si Si Si O Si Si O Si O Si O O O O O Si O O O O O O Si O O O O O O O Si O O Si O O O O O O Hf Hf Hf O O O Hf O O O O O Hf O O O Hf Hf Hf O O O Hf O O O O O Hf O O O O O O O Hf O O O O Hf O Hf O O Hf Hf O O O Hf O O O O O Hf O Hf Hf Hf Hf O Hf O O O Hf O Hf Mg V V O O O O Mg O O O", "tags": "10100010110100101111011010000011100011111111101011110000100000100001011122112221211122111112122221211212212122121111121221112222222111121112222111111111111", "positions_angstrom": [[8.434, 8.765, 10.11], [10.096, 2.97, 6.2], [1.128, 9.655, 11.419], [10.276, 7.886, 8.323], [8.275, 9.634, 7.68], [0.673, 5.413, 7.442], [8.207, 4.869, 10.496], [6.567, 9.819, 5.535], [1.139, 6.299, 9.898], [1.559, 0.32, 12.484], [7.968, 6.648, 6.549], [6.446, 6.166, 13.394], [10.433, 0.871, 7.744], [6.603, 4.826, 8.541], [6.364, 7.254, 12.197], [10.237, 1.318, 6.19], [1.849, 8.275, 17.252], [8.53, 1.862, 13.557], [7.781, 1.648, 12.18], [2.203, 5.475, 10.798], [8.426, 7.992, 5.693], [3.832, 2.23, 11.286], [4.99, 3.141, 12.06], [3.906, 7.888, 8.099], [3.514, 6.351, 11.111], [9.047, 0.356, 5.565], [1.273, 0.52, 8.576], [5.052, 3.951, 6.719], [8.095, 9.594, 6.067], [8.754, 8.41, 8.632], [5.634, 4.104, 10.894], [3.77, 7.955, 11.107], [3.18, 2.639, 9.873], [2.573, 0.771, 6.036], [4.541, 2.48, 7.17], [5.128, 10.182, 6.2], [2.357, 8.601, 11.578], [0.105, 4.545, 12.595], [8.578, 9.188, 11.644], [7.736, 8.094, 12.482], [6.647, 5.101, 10.151], [5.01, 8.196, 12.13], [1.891, 10.424, 14.029], [2.636, 4.163, 10.002], [1.357, 1.177, 14.971], [2.347, 10.496, 7.471], [6.226, 2.141, 12.451], [4.578, 6.407, 7.95], [9.15, 3.607, 10.182], [10.43, 3.824, 11.172], [6.361, 6.598, 10.702], [8.392, 2.301, 10.767], [7.896, 7.128, 8.118], [5.435, 1.147, 6.882], [3.135, 2.264, 6.374], [9.962, 4.317, 7.162], [7.816, 0.069, 11.811], [4.354, 2.448, 8.777], [2.32, 7.533, 7.86], [6.473, 6.124, 6.192], [8.878, 5.3, 6.439], [1.109, 0.936, 5.355], [4.095, 8.466, 9.603], [0.96, 6.769, 8.336], [9.624, 3.639, 8.609], [4.681, 8.892, 7.085], [5.628, 5.337, 7.342], [1.891, 1.812, 9.344], [3.78, 10.468, 5.276], [10.18, 9.123, 11.935], [10.365, 2.733, 16.642], [0.98, 10.032, 9.84], [5.814, 5.704, 20.713], [7.069, 2.202, 22.295], [8.041, 5.825, 14.515], [8.513, 7.68, 17.438], [8.537, 5.706, 20.9], [5.814, 2.202, 20.713], [5.777, 0.453, 22.67], [0.603, 7.683, 15.673], [5.775, 7.459, 22.669], [4.787, 5.599, 16.891], [0.411, 3.471, 13.801], [7.505, 5.91, 16.918], [0.522, 3.954, 22.661], [9.653, 7.454, 21.188], [2.354, 6.605, 15.236], [10.057, 7.422, 19.033], [7.134, 4.09, 18.733], [3.604, 7.321, 16.794], [8.515, 4.033, 17.239], [7.071, 9.201, 22.295], [7.532, 2.196, 17.144], [3.289, 2.205, 20.909], [5.817, 9.199, 20.711], [9.651, 3.954, 21.187], [0.523, 0.454, 22.662], [2.511, 5.918, 17.924], [8.539, 9.203, 20.901], [4.674, 2.543, 17.002], [4.589, 7.461, 18.86], [4.401, 7.457, 21.199], [6.122, 0.163, 15.103], [8.218, 7.452, 22.718], [2.963, 3.954, 22.721], [2.314, 3.718, 15.616], [5.775, 3.956, 22.67], [9.82, 3.918, 18.992], [8.216, 3.954, 22.713], [1.814, 9.203, 22.294], [4.642, 4.029, 19.104], [0.521, 7.454, 22.662], [4.885, 8.028, 15.075], [1.078, 9.115, 14.452], [3.478, 4.065, 17.429], [8.063, 4.001, 15.258], [0.531, 2.042, 18.608], [0.565, 5.698, 20.705], [4.376, 9.37, 17.064], [1.815, 5.702, 22.293], [7.07, 5.704, 22.294], [10.032, 9.0, 16.951], [5.242, 0.498, 19.052], [9.066, 7.355, 15.304], [9.652, 0.455, 21.189], [3.286, 9.207, 20.909], [2.962, 0.455, 22.724], [3.287, 5.706, 20.907], [0.562, 2.202, 20.707], [8.218, 0.453, 22.716], [4.403, 0.455, 21.2], [1.741, 0.562, 18.243], [6.049, 5.787, 18.566], [0.663, 9.403, 18.536], [5.844, 9.127, 18.579], [4.403, 3.957, 21.198], [4.298, 3.94, 13.244], [5.957, 2.318, 18.452], [7.172, 7.407, 19.01], [0.564, 9.199, 20.707], [8.535, 2.203, 20.901], [1.816, 2.204, 22.293], [2.961, 7.454, 22.722], [0.716, 5.514, 18.605], [7.383, 1.898, 15.128], [0.93, 2.788, 15.266], [4.812, 9.691, 15.357], [7.26, 9.186, 17.244], [10.193, 5.724, 16.938], [9.814, 0.441, 19.092], [1.603, 5.244, 12.358], [3.009, 5.1, 14.024], [3.455, 10.337, 14.399], [9.49, 5.517, 13.159], [1.829, 3.608, 18.519]]}, "structure_after_r2SCAN": {"cell_angstrom": [10.5, 10.5, 28.0], "elements": "O O Si O O O O O O O Si O O O Si Si O O Si Si O O Si Si O O Si O Si Si O Si Si Si Si Si O Si Si O Si O Si O O O O O Si O O O O O O Si O O O O O O O Si O O Si O O O O O O Hf Hf Hf O O O Hf O O O O O Hf O O O Hf Hf Hf O O O Hf O O O O O Hf O O O O O O O Hf O O O O Hf O Hf O O Hf Hf O O O Hf O O O O O Hf O Hf Hf Hf Hf O Hf O O O Hf O Hf Mg V V O O O O Mg O O O", "tags": "10100010110100101111011010000011100011111111101011110000100000100001011122112221211122111112122221211212212122121111121221112222222111121112222111111111111", "positions_angstrom": [[8.473, 8.753, 10.124], [10.096, 2.97, 6.2], [1.193, 9.667, 11.375], [10.276, 7.886, 8.323], [8.275, 9.634, 7.68], [0.673, 5.413, 7.442], [8.215, 4.817, 10.521], [6.567, 9.819, 5.535], [1.161, 6.313, 9.895], [1.727, 0.412, 12.29], [7.968, 6.648, 6.549], [6.525, 6.154, 13.355], [10.433, 0.871, 7.744], [6.603, 4.826, 8.541], [6.425, 7.256, 12.175], [10.237, 1.318, 6.19], [2.22, 8.418, 17.011], [8.642, 2.049, 13.356], [7.823, 1.652, 12.069], [2.266, 5.488, 10.729], [8.426, 7.992, 5.693], [3.814, 2.264, 11.279], [5.041, 3.122, 12.0], [3.906, 7.888, 8.099], [3.577, 6.358, 11.074], [9.047, 0.356, 5.565], [1.273, 0.52, 8.576], [5.052, 3.951, 6.719], [8.095, 9.594, 6.067], [8.754, 8.41, 8.632], [5.63, 4.114, 10.842], [3.818, 7.968, 11.086], [3.174, 2.643, 9.855], [2.573, 0.771, 6.036], [4.541, 2.48, 7.17], [5.128, 10.182, 6.2], [2.397, 8.583, 11.566], [0.182, 4.567, 12.505], [8.652, 9.184, 11.652], [7.812, 8.079, 12.5], [6.673, 5.099, 10.141], [5.071, 8.197, 12.092], [2.228, 10.574, 13.798], [2.674, 4.188, 9.912], [1.772, 1.323, 14.778], [2.347, 10.496, 7.471], [6.257, 2.084, 12.302], [4.578, 6.407, 7.95], [9.163, 3.57, 10.161], [10.459, 3.785, 11.127], [6.429, 6.607, 10.681], [8.413, 2.224, 10.622], [7.896, 7.128, 8.118], [5.435, 1.147, 6.882], [3.135, 2.264, 6.374], [9.962, 4.317, 7.162], [7.88, 0.049, 11.852], [4.354, 2.448, 8.777], [2.32, 7.533, 7.86], [6.473, 6.124, 6.192], [8.878, 5.3, 6.439], [1.109, 0.936, 5.355], [4.117, 8.489, 9.586], [0.96, 6.769, 8.336], [9.624, 3.639, 8.609], [4.681, 8.892, 7.085], [5.628, 5.337, 7.342], [1.881, 1.811, 9.351], [3.78, 10.468, 5.276], [10.252, 9.17, 11.945], [10.714, 2.842, 16.455], [1.002, 9.985, 9.795], [6.257, 5.894, 20.448], [7.512, 2.392, 22.029], [8.222, 6.011, 14.408], [8.874, 7.93, 17.189], [8.98, 5.897, 20.634], [6.258, 2.393, 20.447], [6.22, 0.644, 22.404], [0.942, 7.831, 15.448], [6.218, 7.649, 22.403], [5.188, 5.794, 16.617], [0.505, 3.503, 13.715], [7.886, 6.127, 16.677], [0.965, 4.145, 22.395], [10.096, 7.645, 20.922], [2.72, 6.795, 14.978], [10.457, 7.596, 18.755], [7.546, 4.304, 18.495], [3.977, 7.493, 16.513], [8.925, 4.215, 17.028], [7.514, 9.391, 22.029], [7.96, 2.352, 16.984], [3.732, 2.396, 20.643], [6.26, 9.39, 20.446], [10.095, 4.145, 20.921], [0.966, 0.644, 22.396], [2.919, 6.077, 17.642], [8.982, 9.394, 20.635], [5.13, 2.742, 16.713], [4.979, 7.649, 18.592], [4.844, 7.648, 20.933], [6.448, 0.39, 14.915], [8.662, 7.643, 22.452], [3.407, 4.145, 22.455], [2.592, 3.924, 15.394], [6.219, 4.147, 22.404], [10.254, 4.098, 18.756], [8.659, 4.145, 22.448], [2.257, 9.394, 22.029], [5.047, 4.223, 18.826], [0.965, 7.645, 22.396], [5.313, 8.218, 14.856], [1.441, 9.266, 14.259], [3.898, 4.24, 17.137], [8.343, 4.172, 15.095], [0.98, 2.211, 18.368], [1.008, 5.889, 20.439], [4.703, 9.579, 16.795], [2.258, 5.893, 22.028], [7.514, 5.895, 22.029], [10.412, 9.205, 16.701], [5.612, 0.698, 18.798], [9.408, 7.526, 15.101], [10.095, 0.646, 20.923], [3.73, 9.397, 20.643], [3.406, 0.646, 22.458], [3.73, 5.896, 20.642], [1.005, 2.393, 20.441], [8.661, 0.644, 22.45], [4.846, 0.646, 20.934], [2.166, 0.726, 17.966], [6.441, 5.991, 18.299], [1.073, 9.583, 18.27], [6.196, 9.333, 18.311], [4.846, 4.147, 20.932], [4.433, 3.94, 13.209], [6.364, 2.518, 18.211], [7.549, 7.621, 18.75], [1.007, 9.39, 20.441], [8.978, 2.394, 20.635], [2.259, 2.394, 22.027], [3.404, 7.645, 22.456], [1.128, 5.687, 18.333], [7.659, 2.115, 14.999], [1.267, 2.909, 15.088], [5.158, 9.887, 15.099], [7.612, 9.42, 16.988], [10.598, 5.814, 16.669], [10.246, 0.625, 18.836], [1.693, 5.231, 12.278], [3.226, 5.259, 13.792], [3.812, 10.468, 14.07], [9.635, 5.623, 13.028], [2.262, 3.775, 18.239]]}, "run_times": ["melt and quench of 2 cells with the learned potential PET-MAD, 64 runs (155 atoms): 1,816 to 5,618 s each on 4 vCPUs (AMD EPYC, Intel Xeon).", "r²SCAN relaxation, 128 runs (155 atoms): 90 to 798 s each on 16 vCPUs (AMD EPYC, Intel Xeon).", "HSE06 single point, 4 runs (155 atoms): 434 to 780 s each on 16 vCPUs (AMD EPYC)."]}